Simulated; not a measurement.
{"formula": "EuO(OH)", "space_group": "P2_1/m", "property": "magnetic ordering temperature, exchange couplings and magnons", "method": {"name": "r²SCAN+U (U = 5.4 eV on Eu) linear response, with a classical Monte Carlo", "program": "The DFT code and UppASD 6.0.2", "known_error": "Our tests had too few crystals with such spins to give its error."}, "notes": ["These values belong to the calculated collinear order, which may well not be the real one, and another order would have others.", "The spins are turned slightly, with all the electrons free to relax, and the energy is mapped on E = −Σ J e·e over pairs of unit vectors, so a positive J favours parallel spins.", "The response is on a k-mesh of 200 points, with 92 empty bands and a smearing of 0.05 eV.", "The Curie–Weiss temperature is much rougher than an ordering temperature, and can have the wrong sign where couplings compete.", "With the same couplings, quantum spins S would have mean-field and Curie–Weiss temperatures (S + 1)/S times as large as these classical ones.", "The model leaves out the spins' dipolar energy, which matters where they order at a few kelvin.", "With a U the couplings and magnons may still be too strong. Classical spins order too low, which can hide that in the temperature.", "The remaining notes are on the crystal's structure and ground state.", "r²SCAN puts Eu's filled 4f levels too high, which narrows the gap of a compound of divalent Eu or closes it, and its volume can be 5% too small. It also binds trivalent Eu too weakly, by about 0.6 eV for each Eu atom beyond its usual error, in our test against measurement.", "Beside the open 4f shell of trivalent Ce, Eu or Yb, the gap in r²SCAN usually opens at the 4f levels, and was 4 to 8 times too narrow in our tests on five oxides.", "r²SCAN can choose the wrong magnetic order, or give one to a crystal that really has none."], "caution": "Some of these results are doubtful; see the notes after them.", "structure": {"cell": {"a": 4.361, "b": 3.742, "c": 6.097, "beta": 108.06}, "sites": [["Eu", "2e", 0.1732, 0.25, 0.3091], ["O", "2e", 0.7375, 0.25, 0.4531], ["O", "2e", 0.747, 0.25, 0.9372], ["H", "2e", 0.5206, 0.25, 0.9222]], "relaxed_in": "r²SCAN", "starting_structure": "a calculated one, made by putting other elements into a structure from the Materials Project or the Crystallography Open Database and relaxing it with the learned potential PET-OMat"}, "values": {"curie_temperature_K": null}, "ground_state": {"method": "r²SCAN", "program": "dft", "energy_above_hull_meV_per_atom": 0, "magnetic_order": "ferromagnetic", "kind_of_order_is_decided_in_this_method": false}, "notes_on_the_results": {"notes": ["None of the figures below is given as a value, since its Eu has the moment of the trivalent ion, whose real orbital moment cancels its spin, so that the real crystal may lack the model's spins on Eu.", "In this calculation it is an insulator. Its spins are Eu 6.00 μB, with what they induce around them.", "The chief couplings in meV, each with the first atom's number of such neighbours: Eu–Eu +0.12 (2 at 3.60 Å), −0.06 (2 at 3.66 Å), +0.12 (2 at 3.74 Å), −0.07 (2 at 4.06 Å), −0.19 (2 at 4.36 Å), +0.01 (2 at 5.70 Å).", "All of one atom's couplings add up to: Eu −0.07 meV. The model fades them out between 7 and 14 Å, and each sum is of the faded ones, though the chief couplings are given whole. Couplings that aren't listed change these sums markedly.", "Cooled in UppASD, the model ends in another collinear order, 0.59 meV per spin below this order. In that state the Eu–Eu pairs at 4.06 Å that are parallel in this order have a mean cosine of −1.00, and the Eu–Eu pairs at 4.36 Å that are parallel in this order have a mean cosine of −1.00.", "In a classical Monte Carlo (UppASD) the cooled state orders at 3.2 K, against 4.3 K in mean field. That state isn't the collinear order that was calculated. Couplings from small turns may not hold so far from the calculated order, so they suggest only that turning some spins would lower it. The Curie–Weiss temperature is −0.28 K for these classical spins.", "In our tests this response put near neighbours' couplings up to about 4 meV too far in favour of the order that it started from. With couplings as weak as these, that can decide whether the order is stable, and raise its temperature and its magnons' energies and speeds.", "The remaining notes are on the crystal's structure and ground state.", "Its Eu has a moment of about 6 μB, which marks it as trivalent, or nearly so. The real trivalent ion has no moment in its ground state, since its orbital moment, which is left out here, cancels its spin. r²SCAN also puts its one empty majority-spin 4f level at or just above the Fermi level, which closes any real gap or makes it far too narrow.", "The magnetic order is undecided, since the lowest states are too close to rank with confidence.", "The gap depends on the order: in r²SCAN and on the same k-points, another state, with opposed spins and no net moment, has a gap that is 0.09 eV wider."]}, "run_times": {"this_property": ["r²SCAN+U single point (8 atoms, 160 k-points, spin-polarised, light settings): 13 s on 4 vCPUs (Intel Xeon).", "r²SCAN+U single point with exchange couplings (8 atoms, 200 k-points, spin-polarised): 55 s on 16 vCPUs (AMD EPYC).", "UppASD, classical Heisenberg Monte Carlo temperature scan with the model's ground state (2 spins and 234 couplings per cell, supercells of some thousands of spins): 24 s on 16 vCPUs (Intel Xeon).", "Together these used 22 vCPU-minutes."]}}